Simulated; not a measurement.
{"material": "Pmmn Cu₃Al(100) on P4₂/mnm IrO₂(100)", "family": "joints between two conductors", "design": {"substrate": "IrO2", "film": "Cu3Al", "fit": 1}, "method": "One abrupt interface between two stoichiometric slabs in vacuum, at 0 K, with the film strained to the substrate. Each crystal was relaxed beforehand in r²SCAN+rVV10 in VASP. The learned potential PET-MAD ranked its faces and endings, and with D3 chose the arrangement, and but for a ferromagnet set the film's thinning and inner displacements and each slab's far face, which DFT holds as they are. r²SCAN+rVV10 in our DFT code (PAW, 480 eV, dipole correction) relaxed up to 6 Å on each side of the interface, and the same atoms of each slab alone, for up to three pairs of endings. The values are those of the pair with the highest work of separation less what its two cuts cost in the potential.", "check_against_measurements": {"summary": "The works were compared with published values for 30 pairs. The 6 pairs of solid elements, whose values rest on estimated surface energies, were 0.27 J/m² off (root mean square), but the 24 of a metal on a carbide, nitride or boride, mostly measured as liquid drops and then raised by 28% (the median by which the solid metals' calculated surface energies exceed their liquids' measured surface tensions), were 1.3 J/m² too high on average, and their differences hardly beat predicting none (1.15 against 1.26 J/m²). The work functions of 41 faces, nearly all of elements, were 0.31 eV off, and 0.11 eV too low on average. Works between other compounds, and the distance, are unchecked. About a fifth of the library was added after this comparison: most of its magnets, ordered alloys and semimetals, every crystal of over 24 atoms, and those with Pr, Nd or a noble gas.", "properties": {"work of separation": {"bar": "missed, with an error in a change of 1.18 J/m², against a bar of 0.45 and 1.44 for predicting no change", "least_change_taken_as_resolved": "1.45 J/m²"}, "contact potential": {"bar": "missed, with an error in a change of 0.41 eV, against a bar of 0.30 and 0.82 for predicting no change", "least_change_taken_as_resolved": "0.45 eV"}}}, "warnings": ["Nothing tests whether the two crystals would react, or whether this interface could be grown. Other faces, endings or oxygen contents can give very different values."], "caution": "Some of these results are doubtful; see the notes after them.", "substrate": {"formula": "IrO2", "space_group": "P4_2/mnm", "lattice_lengths_A": [4.47, 4.47, 3.159], "face": "(100)", "cells_in_the_ending": 1, "outer_planes_before_relaxing": "O, Ir at 0.9 Å, O at 1.7 Å, O at 2.2 Å", "bare_work_function_eV": 6.18}, "film": {"formula": "Cu3Al", "space_group": "Pmmn", "lattice_lengths_A": [4.175, 5.096, 4.498], "face": "(100)", "cells_in_the_ending": 1, "outer_planes_before_relaxing": "Cu₃Al, Cu₃Al at 2.1 Å", "bare_work_function_eV": 4.9}, "fit": "3 cells of Cu₃Al(100) on 5 of IrO₂(100), with [001] along [010], in 70.6 Å² and 162 atoms; the film is strained by +3.3% and −0.6% in the plane and −0.5% along its normal", "values": {"work_of_separation_J_per_m2": 3.41, "shortest_distance_across_A": 1.72, "contact_potential_eV": -1.28}, "standard_errors": {}, "definitions": {"work_of_separation_J_per_m2": "The energy to part the interface into two relaxed slabs, with the film still strained.", "shortest_distance_across_A": "The shortest distance between an atom of the substrate and one of the film.", "contact_potential_eV": "The film's work function less the substrate's, on the bare faces that join."}, "search": ["the learned potential PET-MAD, with D3's dispersion, relaxed 32 placings, and has a work of separation of 3.31 J/m² for this one", "IrO₂ ends, before relaxing and in one cell of its face, in O, Ir at 0.9 Å, O at 1.7 Å, O at 2.2 Å", "Cu₃Al ends, before relaxing and in one cell of its face, in Cu₃Al, Cu₃Al at 2.1 Å"], "other_endings": [], "bonding": "shortest distance across 1.72 Å (Al–O, the film's atom first); contacts within 1.17 times their covalent radii and 0.7 Å of both atoms' shortest: Al–O 9.9 per nm² at 1.72–1.98 Å, Cu–O 9.9 per nm² at 1.87–2.31 Å, Al–Ir 2.8 per nm² at 2.25–2.38 Å, Cu–Ir 8.5 per nm² at 2.54–2.70 Å", "structure": {"cell_A": [[0.0, 4.47, 0.0], [-15.794, 0.0, 0.0], [0.0, 0.0, 38.4]], "symbols": "O Ir O O Ir O O Ir O O Ir O O Ir O O Ir O O Ir O O Ir O O Ir O O Ir O O Ir O O Ir O O Ir O O Ir O O Ir O O Ir O O Ir O O Ir O O Ir O O Ir O O Ir O O Ir O O Ir O O Ir O O Ir O O Ir O O Ir O O Ir O O Ir O O Ir O Cu Cu Cu Al Cu Cu Cu Al Cu Cu Cu Al Cu Cu Cu Al Cu Cu Cu Al Cu Cu Cu Al Cu Cu Cu Al Cu Cu Cu Al Cu Cu Cu Al Cu Cu Cu Al Cu Cu Cu Al Cu Cu Cu Al Cu Cu Cu Al Cu Cu Cu Al Cu Cu Cu Al Cu Cu Cu Al Cu Cu Cu Al Cu Cu Cu Al", "substrate_atoms": 90, "positions_from_the_learned_potential_A": [[-12.64, 1.66, 6.69], [-11.06, 2.2, 7.69], [-12.64, 3.12, 8.54], [-11.06, 0.89, 9.09], [-12.63, 0.01, 9.93], [-11.06, 3.61, 10.8], [-12.64, 1.38, 11.32], [-11.06, 2.24, 12.19], [-12.64, 3.09, 13.05], [-11.06, 0.85, 13.57], [-12.63, 4.46, 14.43], [-11.06, 3.57, 15.28], [-12.65, 1.34, 15.85], [-11.06, 2.22, 16.7], [-12.65, 3.13, 17.48], [-11.06, 0.95, 18.2], [-12.59, 0.02, 19.02], [-11.06, 3.47, 19.71], [-9.48, 1.66, 6.69], [-7.9, 2.2, 7.69], [-9.48, 3.12, 8.54], [-7.9, 0.89, 9.09], [-9.48, 0.01, 9.93], [-7.9, 3.61, 10.8], [-9.48, 1.38, 11.32], [-7.9, 2.24, 12.19], [-9.48, 3.09, 13.05], [-7.9, 0.85, 13.57], [-9.48, 4.46, 14.43], [-7.9, 3.59, 15.25], [-9.47, 1.34, 15.85], [-7.88, 2.27, 16.65], [-9.46, 3.13, 17.48], [-7.85, 1.02, 18.25], [-9.52, 0.03, 19.02], [-7.91, 3.47, 19.82], [-6.32, 1.66, 6.69], [-4.74, 2.2, 7.69], [-6.32, 3.12, 8.54], [-4.74, 0.89, 9.09], [-6.32, 0.01, 9.93], [-4.74, 3.61, 10.8], [-6.32, 1.38, 11.32], [-4.74, 2.24, 12.19], [-6.32, 3.09, 13.05], [-4.74, 0.85, 13.57], [-6.31, 4.47, 14.43], [-4.73, 3.59, 15.28], [-6.31, 1.36, 15.83], [-4.74, 2.24, 16.69], [-6.31, 3.17, 17.48], [-4.74, 0.95, 18.17], [-6.25, 0.01, 19.05], [-4.61, 3.35, 19.87], [-3.16, 1.66, 6.69], [-1.58, 2.2, 7.69], [-3.16, 3.12, 8.54], [-1.58, 0.89, 9.09], [-3.16, 0.01, 9.93], [-1.58, 3.61, 10.8], [-3.16, 1.38, 11.32], [-1.58, 2.24, 12.19], [-3.16, 3.09, 13.05], [-1.58, 0.85, 13.57], [-3.16, 4.46, 14.44], [-1.58, 3.59, 15.28], [-3.16, 1.35, 15.85], [-1.58, 2.24, 16.69], [-3.16, 3.08, 17.55], [-1.58, 0.95, 18.17], [-3.16, 0.15, 19.02], [-1.71, 3.35, 19.87], [-0.0, 1.66, 6.69], [-14.22, 2.2, 7.69], [-0.0, 3.12, 8.54], [-14.21, 0.89, 9.09], [-15.79, 0.01, 9.93], [-14.21, 3.61, 10.8], [-0.0, 1.38, 11.32], [-14.21, 2.24, 12.19], [0.0, 3.09, 13.05], [-14.21, 0.85, 13.57], [-0.0, 4.46, 14.43], [-14.21, 3.59, 15.25], [-0.01, 1.36, 15.82], [-14.23, 2.27, 16.65], [-0.01, 3.17, 17.48], [-14.26, 1.02, 18.25], [-0.07, 0.01, 19.05], [-14.2, 3.48, 19.82], [-3.16, 4.16, 31.62], [-15.01, 1.92, 31.63], [-1.84, 1.92, 31.63], [-0.53, 4.15, 31.71], [-0.53, 2.63, 29.56], [-15.02, 0.39, 29.57], [-1.83, 0.39, 29.57], [-3.16, 2.62, 29.58], [-3.16, 4.14, 27.52], [-15.0, 1.9, 27.52], [-1.85, 1.91, 27.52], [-0.53, 4.15, 27.52], [-0.54, 2.6, 25.43], [-15.03, 0.4, 25.46], [-1.84, 0.37, 25.46], [-3.16, 2.58, 25.42], [-3.16, 4.09, 23.42], [-14.93, 1.91, 23.29], [-1.87, 1.85, 23.31], [-0.54, 4.08, 23.42], [-0.46, 2.24, 21.27], [-14.99, 0.07, 21.49], [-1.86, 0.26, 21.4], [-3.16, 2.27, 20.17], [-13.69, 4.16, 31.62], [-9.74, 1.92, 31.63], [-12.37, 1.92, 31.63], [-11.06, 4.15, 31.71], [-11.06, 2.63, 29.56], [-9.75, 0.39, 29.57], [-12.36, 0.39, 29.57], [-13.69, 2.62, 29.58], [-13.69, 4.14, 27.52], [-9.74, 1.9, 27.52], [-12.38, 1.91, 27.52], [-11.06, 4.15, 27.52], [-11.06, 2.66, 25.5], [-9.74, 0.42, 25.49], [-12.38, 0.42, 25.49], [-13.71, 2.62, 25.44], [-13.64, 4.19, 23.45], [-9.78, 1.99, 23.44], [-12.34, 2.0, 23.44], [-11.06, 4.24, 23.44], [-11.05, 2.83, 21.46], [-9.72, 0.67, 21.43], [-12.39, 0.68, 21.43], [-14.06, 1.76, 19.95], [-8.42, 4.16, 31.62], [-4.48, 1.92, 31.63], [-7.1, 1.92, 31.63], [-5.79, 4.15, 31.71], [-5.8, 2.63, 29.56], [-4.49, 0.39, 29.57], [-7.1, 0.39, 29.57], [-8.43, 2.62, 29.58], [-8.43, 4.14, 27.52], [-4.47, 1.9, 27.52], [-7.11, 1.91, 27.52], [-5.79, 4.15, 27.52], [-5.79, 2.6, 25.43], [-4.48, 0.37, 25.46], [-7.08, 0.4, 25.46], [-8.41, 2.62, 25.44], [-8.48, 4.19, 23.45], [-4.45, 1.85, 23.31], [-7.19, 1.91, 23.28], [-5.78, 4.08, 23.42], [-5.87, 2.23, 21.26], [-4.46, 0.25, 21.4], [-7.12, 0.07, 21.49], [-8.06, 1.76, 19.95]], "relaxed_positions_A": [[-12.64, 1.66, 6.69], [-11.06, 2.2, 7.69], [-12.64, 3.12, 8.54], [-11.06, 0.89, 9.09], [-12.63, 0.01, 9.93], [-11.06, 3.61, 10.8], [-12.64, 1.38, 11.32], [-11.06, 2.24, 12.19], [-12.64, 3.09, 13.05], [-11.06, 0.85, 13.57], [-12.63, 4.47, 14.43], [-11.06, 3.58, 15.28], [-12.65, 1.35, 15.83], [-11.06, 2.21, 16.69], [-12.64, 3.09, 17.49], [-11.06, 0.93, 18.16], [-12.59, 0.01, 18.98], [-11.06, 3.45, 19.72], [-9.48, 1.66, 6.69], [-7.9, 2.2, 7.69], [-9.48, 3.12, 8.54], [-7.9, 0.89, 9.09], [-9.48, 0.01, 9.93], [-7.9, 3.61, 10.8], [-9.48, 1.38, 11.32], [-7.9, 2.24, 12.19], [-9.48, 3.09, 13.05], [-7.9, 0.85, 13.57], [-9.48, 4.47, 14.43], [-7.9, 3.61, 15.25], [-9.47, 1.35, 15.83], [-7.89, 2.26, 16.63], [-9.47, 3.09, 17.49], [-7.85, 1.0, 18.21], [-9.52, 0.01, 18.98], [-7.92, 3.47, 19.79], [-6.32, 1.66, 6.69], [-4.74, 2.2, 7.69], [-6.32, 3.12, 8.54], [-4.74, 0.89, 9.09], [-6.32, 0.01, 9.93], [-4.74, 3.61, 10.8], [-6.32, 1.38, 11.32], [-4.74, 2.24, 12.19], [-6.32, 3.09, 13.05], [-4.74, 0.85, 13.57], [-6.31, 4.47, 14.42], [-4.73, 3.61, 15.28], [-6.32, 1.39, 15.78], [-4.75, 2.23, 16.67], [-6.31, 3.15, 17.47], [-4.77, 0.93, 18.13], [-6.28, -0.0, 19.02], [-4.64, 3.39, 19.9], [-3.16, 1.66, 6.69], [-1.58, 2.2, 7.69], [-3.16, 3.12, 8.54], [-1.58, 0.89, 9.09], [-3.16, 0.01, 9.93], [-1.58, 3.61, 10.8], [-3.16, 1.38, 11.32], [-1.58, 2.24, 12.19], [-3.16, 3.09, 13.05], [-1.58, 0.85, 13.57], [-3.16, 4.47, 14.43], [-1.59, 3.61, 15.28], [-3.16, 1.35, 15.84], [-1.57, 2.23, 16.67], [-3.16, 2.96, 17.73], [-1.55, 0.93, 18.13], [-3.16, 0.21, 19.03], [-1.67, 3.39, 19.9], [-0.0, 1.66, 6.69], [-14.22, 2.2, 7.69], [-0.0, 3.12, 8.54], [-14.21, 0.89, 9.09], [-15.79, 0.01, 9.93], [-14.21, 3.61, 10.8], [-0.0, 1.38, 11.32], [-14.21, 2.24, 12.19], [0.0, 3.09, 13.05], [-14.21, 0.85, 13.57], [-0.0, 4.47, 14.42], [-14.21, 3.61, 15.25], [-0.0, 1.39, 15.78], [-14.23, 2.26, 16.63], [-0.01, 3.15, 17.47], [-14.26, 1.0, 18.21], [-0.04, -0.0, 19.02], [-14.2, 3.47, 19.79], [-3.16, 4.14, 31.67], [-15.01, 1.91, 31.67], [-1.84, 1.91, 31.67], [-0.53, 4.14, 31.76], [-0.53, 2.62, 29.61], [-15.02, 0.38, 29.62], [-1.83, 0.38, 29.62], [-3.16, 2.6, 29.63], [-3.16, 4.13, 27.57], [-15.0, 1.89, 27.57], [-1.85, 1.89, 27.56], [-0.53, 4.14, 27.56], [-0.53, 2.57, 25.49], [-15.03, 0.38, 25.49], [-1.84, 0.36, 25.51], [-3.16, 2.58, 25.47], [-3.16, 4.12, 23.43], [-14.95, 1.93, 23.37], [-1.88, 1.86, 23.4], [-0.56, 4.1, 23.44], [-0.53, 2.46, 21.4], [-15.07, 0.29, 21.49], [-1.88, 0.38, 21.4], [-3.16, 2.38, 19.63], [-13.69, 4.14, 31.67], [-9.74, 1.91, 31.67], [-12.37, 1.91, 31.67], [-11.06, 4.14, 31.76], [-11.06, 2.62, 29.61], [-9.75, 0.38, 29.62], [-12.36, 0.38, 29.62], [-13.69, 2.6, 29.63], [-13.69, 4.13, 27.57], [-9.74, 1.89, 27.57], [-12.38, 1.89, 27.56], [-11.06, 4.14, 27.56], [-11.06, 2.62, 25.52], [-9.75, 0.39, 25.5], [-12.37, 0.39, 25.5], [-13.7, 2.61, 25.48], [-13.67, 4.2, 23.44], [-9.76, 1.99, 23.43], [-12.36, 1.99, 23.43], [-11.06, 4.23, 23.42], [-11.06, 2.74, 21.44], [-9.67, 0.63, 21.44], [-12.44, 0.63, 21.44], [-14.06, 1.76, 19.88], [-8.42, 4.14, 31.67], [-4.48, 1.91, 31.67], [-7.1, 1.91, 31.67], [-5.79, 4.14, 31.76], [-5.8, 2.62, 29.61], [-4.49, 0.38, 29.62], [-7.1, 0.38, 29.62], [-8.43, 2.6, 29.63], [-8.43, 4.13, 27.57], [-4.47, 1.89, 27.57], [-7.11, 1.89, 27.56], [-5.79, 4.14, 27.56], [-5.79, 2.57, 25.49], [-4.48, 0.36, 25.51], [-7.09, 0.38, 25.49], [-8.41, 2.61, 25.48], [-8.44, 4.2, 23.44], [-4.44, 1.85, 23.4], [-7.16, 1.93, 23.37], [-5.76, 4.09, 23.44], [-5.79, 2.46, 21.4], [-4.45, 0.37, 21.4], [-7.04, 0.29, 21.49], [-8.06, 1.76, 19.88]], "largest_force_eV_per_A": 0.035}, "notes_on_the_results": {"known_limit": "The crystals have begun to react or mix, which the values include, where atoms have lost at least half of their shortest bonds to their own crystal and are bonded to the other: 2 Al of Cu₃Al (from Cu to O).", "warnings": ["The interface has rearranged, moving an atom of Al in Cu₃Al by 1.7 Å. The work includes that, and another search could end elsewhere."]}, "run_times": ["structure search with the learned potential PET-MAD and D3 (162 atoms): 467 s on 16 vCPUs (Intel Xeon).", "r²SCAN+rVV10 relaxation of a slab in our DFT code, 3 runs (72 to 162 atoms): 83 to 772 s each on 16 vCPUs (AMD EPYC).", "r²SCAN+rVV10 single point of a slab in our DFT code, 3 runs (72 to 162 atoms): 116 to 379 s each on 16 vCPUs (AMD EPYC)."]}